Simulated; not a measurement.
{"formula": "Sc3PdN", "space_group": "Cmcm", "property": "magnetic ground state among collinear orders", "method": {"name": "r²SCAN", "program": "dft", "known_error": "On metals with no moment on V to Ni or in an f shell in our tests, it told rightly whether a magnet has a net moment or is an antiferromagnet in 4 of 7, gave moments to 7 of 18 that have no magnetic order, and made weak magnets' moments several times too large. Its competing phases and elements may have used any of our builds. Put on one zero, their energies agreed within 0.13 meV per atom in nine of ten, but about one magnetic run in fifty ended in another state."}, "notes": ["The moments are spins alone, and a site's is that within a sphere whose radius is about 0.4 of its atom's shortest bond.", "A label such as Sc1 counts that element's sites, in the structure's order.", "The polarisation is averaged over about 0.1 eV."], "caution": "Some of these results are doubtful; see the notes after them.", "values": {"magnetic_order": "ferromagnetic", "kind_of_order_is_decided_in_this_method": false, "net_moment_μB_per_formula_unit": 0.68, "magnetisation_T": 0.095, "site_moments_μB": {"Sc1": 0.12, "Sc2": 0.07, "Pd": 0.03}, "spin_polarisation_at_fermi_level_percent": 27, "list_of_orders": [{"order": "parallel spins", "energy_meV_per_magnetic_atom": 0}, {"order": "no moments", "energy_meV_per_magnetic_atom": 3.5}]}, "structure": {"cell": {"a": 3.294, "b": 11.788, "c": 8.573}, "sites": [["Sc", "4c", 0, 0.0514, 0.25], ["Sc", "8f", 0, 0.3748, 0.0551], ["Pd", "4c", 0, 0.7451, 0.25], ["N", "4a", 0, 0, 0]], "relaxed_in": "r²SCAN", "starting_structure": "a calculated one from the Open Quantum Materials Database"}, "ground_state": {"method": "r²SCAN", "program": "dft", "energy_above_hull_meV_per_atom": 80}, "notes_on_the_results": {"notes": ["By their coarse meshes of k-points, the list's energies can be several meV off.", "The magnetic order is undecided, since the lowest states are too close to rank with confidence. One of them has no moments, and the values are for another. The pairs that N bridges at over 140° are Sc–N–Sc at 4.45 Å (180°) and 4.52 Å (180°). DFT often gives a metal weak moments that the real one lacks, so this one's may not be real.", "No state is clearly lower than this one, of those found from seven collinear starts. The list's distances and energies, per Sc, are from rougher runs with fewer k-points, on the structure relaxed from parallel spins. With the two compared states relaxed and with the full k-points, the best other state lies 2.0 meV per Sc higher. One rougher run, whose opposed spins are slight within the atomic spheres, ended 1.4 meV per Sc below parallel spins, and isn't counted among the other states."]}}